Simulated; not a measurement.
{"formula": "Sc2Br2Cl", "space_group": "C2/m", "property": "relaxed structure and formation energy", "method": {"name": "r²SCAN+rVV10", "program": "dft", "known_error": "On crystals of molecules or chains in our tests, it missed measured formation enthalpies by 0.07 eV per atom and volumes by 3% on average. Its competing phases and elements may have used any of our builds. Put on one zero, their energies agreed within 0.13 meV per atom in nine of ten, but about one magnetic run in fifty ended in another state."}, "notes": ["The hull is built from a list of measured and predicted phases of these elements, in the same method. Most of those were relaxed by a learned potential and then loosely by DFT, which in a few left the potential's cell as it was.", "In our tests the cohesive energies of 22 transition metals missed by 0.4 eV per atom on average, and a compound carries its elements' errors in proportion.", "A label such as Sc1 counts that element's sites, in the structure's order.", "The formation energy is relative to hcp Sc (ferromagnetic in r²SCAN+rVV10, unlike the real metal; the moments lower that metal by about 40 meV per Sc atom), solid Br₂ and Cl₂ molecules."], "caution": "Some of these results are doubtful; see the notes after them.", "structure": {"cell": {"a": 15.451, "b": 3.609, "c": 9.817, "beta": 102.91}, "sites": [["Sc", "4i", 0.0717, 0, 0.2361], ["Sc", "4i", 0.4118, 0, 0.0397], ["Br", "4i", 0.0968, 0, 0.7506], ["Br", "4i", 0.3637, 0, 0.5714], ["Cl", "4i", 0.1942, 0, 0.1066]], "relaxed_in": "r²SCAN+rVV10", "before_relaxation": {"source": "a calculated one from the Open Quantum Materials Database", "space_group": "C2/m", "cell": {"a": 17.116, "b": 3.622, "c": 10.006, "beta": 110.64}, "sites": [["Sc", "4i", 0.077, 0, 0.2466], ["Sc", "4i", 0.4202, 0, 0.0289], ["Br", "4i", 0.0809, 0, 0.7622], ["Br", "4i", 0.3619, 0, 0.5485], ["Cl", "4i", 0.1855, 0, 0.1288]]}}, "values": {"formation_energy_eV_per_atom": -1.777, "energy_above_hull_meV_per_atom": 2, "cohesive_energy_eV_per_atom": 4.32, "band_gap_eV": 0.77, "gap_is_direct": false, "least_direct_gap_eV": 0.93, "density_g_per_cm3": 3.55, "volume_Å3_per_atom": 26.68, "magnetic_order": "none", "dimensions_of_bonding": 1, "is_polar": false, "nearest_neighbours_Å": {"Sc–Cl": 2.5, "Sc–Br": 2.64}, "neighbours": {"Sc1": "1 Cl at 2.50 Å, 3 Br at 2.64 Å and 6 Sc (4 at 3.31 and 2 at 3.61 Å)", "Sc2": "3 Cl (2 at 2.64 and 1 at 3.57 Å), 2 Br at 2.76 Å and 7 Sc (1 at 3.00, 4 at 3.31 and 2 at 3.61 Å)", "Br1": "3 Sc (1 at 2.64 and 2 at 2.76 Å)", "Br2": "2 Sc at 2.64 Å (86° apart)", "Cl": "4 Sc (1 at 2.50, 2 at 2.64 and 1 at 3.57 Å)"}, "lowest_mixture_of_other_formulas": [{"formula": "Sc2Br3", "space_group": "C2/m", "share_of_atoms": 0.5, "formation_energy_eV_per_atom": -1.622, "structure_is_from": "Alexandria"}, {"formula": "Sc2BrCl2", "space_group": "C2/m", "share_of_atoms": 0.5, "formation_energy_eV_per_atom": -1.936, "structure_is_from": "OQMD"}], "energy_above_that_mixture_meV_per_atom": 2}, "notes_on_the_results": {"notes": ["DFT reaches this structure both by itself and after a learned potential has taken the relaxation's first steps. No distortion of lower symmetry was looked for, except any that an order of spins or orbitals brings, so the crystal may be unstable against one.", "Through its 3 Br and 1 Cl, Sc1 shares corners with 7 Sc (Sc–Br/Cl–Sc 76 to 161°). Through its 2 Br and 3 Cl, Sc2 shares edges with 4 Sc, and corners with 5 Sc (Sc–Br/Cl–Sc 76 to 161°).", "The strongest bonds, judged by their lengths, form chains, and the shortest contact between those is Cl–Cl at 3.50 Å.", "Another structure of this formula, one from OQMD in space group C2/m too, lies 2 meV per atom below the crystal, which counts as a tie, and has nearly the same volume.", "No moments survive from a start with parallel spins.", "The band gap is indirect, from Γ to a point near k = (0.04, 0.45, −0.49). The least direct gap lies at Γ. Here k is in the reciprocal axes of the conventional cell.", "At its size, the gap in r²SCAN+rVV10 is typically 20 to 40% too narrow, by our tests, and can be under half the real one."]}, "run_times": {"relaxation_and_ground_state": ["The learned potential PET-MAD, first guess at the structure, which DFT may not use (10 atoms): 11 s on 4 vCPUs (AMD EPYC).", "r²SCAN+rVV10 single point, 2 runs (10 atoms, 40 k-points, spin-polarised): 21 to 26 s each on 4 vCPUs (Intel Xeon).", "r²SCAN+rVV10 single point, 2 runs (10 atoms, 192 k-points): 9 to 11 s each on 16 vCPUs (Intel Xeon).", "r²SCAN+rVV10 relaxation, 5 runs (10 atoms): from 11 s (81 k-points, 2 steps) to 26 s (60 k-points, 10 steps) on 16 vCPUs (Intel Xeon), summing to 75 s.", "r²SCAN+rVV10 single point with band energies, 3 runs (10 atoms, 108 k-points): from 7 s (bands at 15 k-points) to 14 s (bands at 139 k-points) on 16 vCPUs (Intel Xeon), summing to 34 s.", "Together these used 38 vCPU-minutes."]}}